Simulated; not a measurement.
{"formula": "TlAuZrTe3", "space_group": "P2_1/m", "property": "electric field gradients and quadrupole couplings", "method": {"name": "r²SCAN+rVV10", "program": "dft", "known_error": "These runs use's own PAW data, which differ from the ground state's."}, "notes": ["The gradients are for atoms at rest. Vzz is the tensor's principal value of largest size. A coupling is the size of eQVzz/h, for the isotope's tabulated quadrupole moment Q (Stone, IAEA, INDC(NDS)-0833, 2021). A site's number counts its element's sites in the structure's order.", "Spin–orbit coupling is left out, which can move the gradients at and beside Tl, Au and Te. In our tests it moved some heavy elements' by next to nothing, and Bi's in Bi₂Se₃ by over half.", "We haven't compared a gradient at Tl with measurement, so the known error doesn't cover it.", "The remaining notes are on the crystal's structure and ground state.", "The ground state's two gaps alone don't show whether spin–orbit coupling has inverted the bands.", "Without spin–orbit coupling, a narrow gap in r²SCAN+rVV10 of a compound of Sb, Te, Hg or Tl can be too wide as well as too narrow.", "With spin–orbit coupling a gap in r²SCAN+rVV10 is usually too narrow, unless the bands are inverted, so it needn't be nearer the real one than the gap without."], "caution": "Some of these results are doubtful; see the notes after them.", "structure": {"cell": {"a": 8.579, "b": 4.137, "c": 10.601, "beta": 110.44}, "sites": [["Tl", "2e", 0.2305, 0.25, 0.2125], ["Au", "2e", 0.4183, 0.25, 0.8922], ["Zr", "2e", 0.7924, 0.25, 0.3233], ["Te", "2e", 0.4277, 0.25, 0.6387], ["Te", "2e", 0.7733, 0.25, 0.0508], ["Te", "2e", 0.945, 0.25, 0.6249]], "relaxed_in": "r²SCAN+rVV10", "starting_structure": "a calculated one from the Alexandria database"}, "values": {"sites": {"Tl": {"Vzz_1e21_V_per_m2": 8.05, "asymmetry": 0.27}, "Au": {"Vzz_1e21_V_per_m2": 3.98, "asymmetry": 0.59, "Vzz_axis": "at 65° to its shortest bond (to Te)", "isotope": "197Au", "quadrupole_coupling_size_MHz": 52.6, "highest_NQR_line_MHz": 27.8}, "Zr": {"Vzz_1e21_V_per_m2": -4.33, "asymmetry": 0.17, "isotope": "91Zr", "quadrupole_coupling_size_MHz": 18.4, "highest_NQR_line_MHz": 5.49}, "Te1": {"Vzz_1e21_V_per_m2": 30.5, "asymmetry": 0.06}, "Te2": {"Vzz_1e21_V_per_m2": -24.0, "asymmetry": 0.92}, "Te3": {"Vzz_1e21_V_per_m2": -3.75, "asymmetry": 0.45}}}, "ground_state": {"method": "r²SCAN+rVV10", "program": "dft", "energy_above_hull_meV_per_atom": 0, "magnetic_order": "none"}, "notes_on_the_results": {"notes": ["By Löwdin's projections in the DFT code, Au's d orbitals hold 9.72 electrons, and dxy + dx²−y² − (dxz + dyz)/2 − dz² is 0.00, with z along the axis of Vzz. These counts move charge from anions to cations, so they compare only between sites with like neighbours, and to about 0.03 electron. A positive imbalance makes Vzz more positive, but uneven p orbitals, which aren't counted, often outweigh it.", "The gradient at Au is less sure than the known error says. Those of linear gold(I) were 11 to 38% too small, and those of square-planar gold(III) up to 1.9 mm/s off, most of all where the measured one is near zero.", "Where the asymmetry is near 1, Vzz's sign and axis say little."]}, "run_times": {"this_property": ["r²SCAN+rVV10 single point with electric field gradients (12 atoms, 120 k-points): 40 s on 4 vCPUs (Intel Xeon).", "r²SCAN+rVV10 single point (12 atoms, 120 k-points): 17 s on 16 vCPUs (Intel Xeon).", "Together these used 7.2 vCPU-minutes."]}}